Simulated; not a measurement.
{"formula": "Ca4Bi2O", "space_group": "I4/mmm", "property": "refractive index and optical absorption", "method": {"name": "r²SCAN+rVV10 by independent particles, moved to HSE06's gap, without excitons, local fields, phonons or spin–orbit coupling", "program": "dft", "known_error": "In our tests on 54 crystals with direct gaps over 1.2 eV, it missed the refractive index measured below the gap by 3% on average, while Abbe numbers were about a quarter too high, and absorption near the edge was often only half the measured."}, "notes": ["If p, d or f levels of Bi form a band edge, spin–orbit coupling mixes them, which can shrink the spread between polarisations.", "The onsets share the error of HSE06's gap. In our tests on 56 compounds of Tl, Pb or Bi, HSE06 without spin–orbit coupling missed the measured gap by 0.5 eV on average, and was usually too wide.", "Coordinates of k are in the reciprocal axes of the conventional cell.", "The remaining notes are on the crystal's structure and ground state.", "Without spin–orbit coupling, the gap in r²SCAN+rVV10 of a compound of Pb, Bi or Po can be far wider than the real one, as it is in PbTe and Bi₂Te₃.", "With spin–orbit coupling a gap in r²SCAN+rVV10 is usually too narrow, so it needn't be nearer the real one than the gap without."], "caution": "Some of these results are doubtful; see the notes after them.", "values": {"refractive_index_at_long_wavelengths": 2.91, "electronic_permittivity": 8.48, "refractive_index_at_589_nm": 3.57, "refractive_index_at_589_nm_by_polarisation": {"across c": 3.66, "along c": 3.4}, "birefringence_at_long_wavelengths": 0.111, "birefringence_at_589_nm": 0.266, "abbe_number": null, "onset_of_direct_absorption_at_1_per_μm_eV": 1.74, "onset_above_band_gap_eV": 0.32, "onset_of_direct_absorption_at_10_per_μm_eV": 2.19, "direct_absorption_at_589_nm_per_μm": 6.7, "efficiency_of_an_ideal_solar_cell_0.5_μm_thick_by_direct_absorption_percent": 21.6}, "structure": {"cell": {"a": 4.716, "c": 16.418}, "sites": [["Ca", "4c", 0, 0.5, 0], ["Ca", "4e", 0, 0, 0.1631], ["Bi", "4e", 0, 0, 0.3594], ["O", "2a", 0, 0, 0]], "relaxed_in": "r²SCAN+rVV10", "starting_structure": "a calculated one from the Materials Project"}, "ground_state": {"method": "r²SCAN+rVV10", "program": "dft", "energy_above_hull_meV_per_atom": 0, "magnetic_order": "none"}, "notes_on_the_results": {"notes": ["Every transition is moved up by 0.29 eV, which makes the least direct gap 1.74 eV, as in HSE06. The band gap in HSE06 is 1.42 eV, and without phonons nothing is absorbed between the two.", "The transition across r²SCAN+rVV10's least direct gap, at a point near k = (0, 0, 0.48), is allowed: its Kane energy 2|p|²/m is 3.4 eV, as a mean over polarisations (5.0 across c and 0.00 along c). That is summed over the 2 transitions within about 0.03 eV of the lowest.", "Some polarisation reaches 1 per μm at 1.74 eV, and at 2.19 eV all of them do, a spread of 0.45 eV. By axis, it is first reached at 1.74 eV across c and 2.19 eV along c.", "Up to 9 eV, the mean ε₂, smoothed, has peaks of 14 at 3.6 eV and 11 at 4.8 eV.", "Light of 589 nm lies above the direct gap, so the index there is the real part of a complex one, which we haven't tested and which can change fast with the wavelength. The mean index rises by 0.1945 from 656 to 486 nm, for an Abbe number of 13.3, which doesn't count, since the crystal absorbs at or near those wavelengths.", "Sunlight (AM1.5G) offers 31.9 mA/cm² above the band gap of 1.42 eV, of which a film 500 nm thick on a mirror, with no reflection at its front, absorbs 21.1. With only the radiative loss of a perfect absorber with that gap, a film's efficiency would be 21.6%. That counts only direct absorption. With so indirect a gap a real film also absorbs with a phonon's help, as silicon does, and could be far more efficient.", "Spin–orbit coupling, which is left out, narrows the least direct gap by 0.54 eV, and may move the onsets by as much. The absorption at 589 nm could then be much stronger. A solar cell's efficiency could be far from this one."]}, "run_times": {"this_property": ["HSE06 single point with band energies (7 atoms, 147 k-points, bands at 3 k-points): 57 s on 16 vCPUs (AMD EPYC).", "r²SCAN+rVV10 single point with independent-particle optics, 2 runs (7 atoms, 100 k-points): 19 s (1 k-point for the optics, 32 empty bands) and 2.4 min (54 empty bands) on 4 vCPUs (Intel Xeon).", "Together these used 26 vCPU-minutes."]}}